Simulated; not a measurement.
{"formula": "PtAg2Au6", "space_group": "C2/m", "property": "plasma frequency and Fermi velocity", "method": {"name": "r²SCAN", "program": "The DFT code and BoltzTraP2 26.3.1", "known_error": "In our tests on 28 metals, its plasma frequencies missed the measured ones by 13% in the median and were mostly too high, most of all in the magnets Fe and FeSn, at 1.7 and 2.6 times the measured."}, "notes": ["BoltzTraP2 interpolated the bands from 8938 irreducible k-points. The sums over the Fermi surface are at 300 K, without spin–orbit coupling. The plasma frequency is Drude's, unscreened. All electrons are taken to have one mean free path λ, which isn't calculated. Correlations that make electrons heavier are left out."], "structure": {"cell": {"a": 9.062, "b": 4.109, "c": 8.691, "beta": 107.44}, "sites": [["Pt", "2a", 0, 0, 0], ["Ag", "4i", 0.3321, 0, 0.4439], ["Au", "4i", 0.0016, 0, 0.6666], ["Au", "4i", 0.3314, 0, 0.1106], ["Au", "4i", 0.3378, 0, 0.7801]], "relaxed_in": "r²SCAN", "starting_structure": "a calculated one from the Alexandria database"}, "values": {"plasma_frequency_eV": 6.97, "rms_fermi_velocity_1e5_m_per_s": 10.4, "resistivity_times_mean_free_path_1e-16_ohm_m2": 10.9, "lowest_plasma_frequency_eV": 6.63, "highest_plasma_frequency_eV": 7.34, "resistivity_times_mean_free_path_along_best_axis_1e-16_ohm_m2": 10.0, "resistivity_times_mean_free_path_along_worst_axis_1e-16_ohm_m2": 11.5}, "ground_state": {"method": "r²SCAN", "program": "dft", "energy_above_hull_meV_per_atom": 22, "magnetic_order": "none"}, "notes_on_the_results": {"notes": ["The plasma frequency is 7.34 eV at 9° from a, 6.93 along b and 6.63 at 9° from the normal to the ab plane, with a root mean square of 6.97. On their own k-mesh, these sums have 0.29 states per eV and atom at the Fermi level.", "The resistivity times λ is 10.0 × 10⁻¹⁶ Ω m² at 7° from the normal to the bc plane, 11.2 along b and 11.5 at 7° from c, with a harmonic mean of 10.9."]}, "run_times": {"this_property": ["r²SCAN single point with band energies, 19 runs (9 atoms, 300 k-points): from 11 s (bands at 163 k-points) to 26 s (bands at 993 k-points) on 16 vCPUs (AMD EPYC), summing to 6.8 min.", "BoltzTraP2, band interpolation and Boltzmann transport, 4 runs (9 atoms, 5 bands): from 13 s (163 irreducible k-points) to 67 s (2,896 irreducible k-points) on 4 vCPUs (AMD EPYC), summing to 1.9 min.", "BoltzTraP2, band interpolation and Boltzmann transport (9 atoms, 5 bands, 8,938 irreducible k-points): 3.8 min on 32 vCPUs (AMD EPYC).", "Together these used 3.9 vCPU-hours."]}}